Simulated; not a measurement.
{"defect": "a vacancy of O", "passivant": "F", "place": "0.1 Å into the amorphous Al₂O₃ from interface 1, amorphous HfO₂ under amorphous Al₂O₃", "stack": "amorphous HfO₂ on amorphous Al₂O₃", "series": ["the passivants of one O vacancy (at O221, a vacancy of O) in a stack of amorphous HfO₂ on amorphous Al₂O₃, by the passivant", "F at the O vacancy of amorphous HfO₂ in a stack of amorphous HfO₂ on amorphous Al₂O₃, by its depth at interface 1, amorphous HfO₂ under amorphous Al₂O₃", "F, at the vacancy that O221 leaves in a stack of amorphous HfO₂ on amorphous Al₂O₃, and in stacks made from the same glass, by the share of Zr among Hf and Zr"], "model": "The clean cell has 250 atoms and is 11.0 × 11.0 Å in the plane. It repeats 12 Å of amorphous HfO₂ and 11 Å of amorphous Al₂O₃, with no vacuum. The periodic stack has 12 Å of amorphous HfO₂ and 11 Å of amorphous Al₂O₃, with two abrupt interfaces and no hydrogen. Both glasses were melted and quenched together, with walls to keep their cations from mixing, on the learned potential NEP89, and then annealed on the learned potential PET-MAD, while a restraint kept the layers from polarising along the normal. This one was chosen from 8 that r²SCAN relaxed, by their energies, gaps, built-in fields and odd coordinations. r²SCAN aged it by keeping whichever of 210 local disturbances lowered it, and relaxed its atoms and its period at a fixed area. It is one model of many possible local structures.", "method": "Plane-wave PAW DFT in our DFT code, with waves that fade out about a cutoff of 510 eV and end at 561, the one k-point (¼, ¼, ¼) and 0.01 eV of Gaussian smearing. The meta-GGA r²SCAN and the screened hybrid HSE06 each relaxed all the atoms, at a fixed lattice. The learned potential PET-MAD, which knows no charge, relaxed 38 starts of the bare defect and 46 with the passivant, and proposed their forms. Rough neutral single points, and then the relaxed states' orbitals, suggested which charges could be stable with the Fermi level between about -0.2 and 5.6 eV on HSE06's scale below. No charge past ±4 was tried, nor past ±2 in a cell that differs from the clean one only by an O atom or an added H. r²SCAN relaxed the likeliest forms, and any that were built by rule, with the charge +2, +1, 0, −1 or −2 when bare and +3, +2, +1 or 0 with the passivant. In each charge that the bare defect or the passivated one held, it also relaxed any new form among the lowest two that another learned potential found from those forms and 32 or more distortions. For the bare and the passivated defect that search had two rounds, whose starts and forms are counted together, repeats included. The second had more and other distortions, and handed up to twice as many forms to r²SCAN. HSE06 relaxed the lowest of them, and further starts. Each charge's lowest state was then solved again with a free spin and a search for lower electronic states. A charge counts only if it stays at the defect, and its periodic images are removed by this study's own solution of Komsa and Pasquarello's model for layered dielectrics. The single points are only of the charges that HSE06 holds. So small a cell can't show a shallow level. A layer's band edges are calculated apart, in the same functional on a k-mesh, and lined up by the potential at its inner atoms. They are the bulk material's, and lack a thin layer's confinement, though a monolayer's are those of the lone sheet. A crystal's have r²SCAN's shift from spin–orbit coupling, which nothing else has, and a glass's lie in the tails of its bands. No energy has vibrations or temperature.", "known_errors": "Against 10 measured activation energies of H₂'s reaction with dangling bonds and of the H's loss, with zero-point terms, HSE06 was 0.35 eV off on average (16% of their size). That missed our marks, but beat predicting no change between like cases. The others' mean misses were: HISS 0.36 eV (17%), r²SCAN 0.39 eV (18%). At the Si and Ge of a channel, its barriers counted from H₂ in the gas were on average 0.33 eV too low (21%), and its energies to free an H atom 0.48 eV too high (18%). Some of the measured barriers count from H₂ dissolved in the oxide, which could move that first error by 0.1 eV (6%) either way. Those are all in Si, SiGe, SiC or SiO₂, and no other material's, passivant's or step's energy was checked. r²SCAN's anharmonic X–H stretches were on average 2.6% from 12 measured ones, some of them on free surfaces. That failed our check, as it did no better between like cases than predicting no change. Against 10 measured levels of dangling bonds at Si and SiC under SiO₂, HSE06 was 0.58 eV off on average (28% of the gap). That failed our check, as it did no better between like cases than predicting no change. On Si its +1/0 levels were on average 0.31 eV too low (28%), and its 0/−1 levels 0.13 eV too high (12%). On SiC those of a C adatom over a second-layer C, which may not be the measured centre, were 2.01 eV too high (62%). Against 46 measured levels of main-group defects in bulk crystals, placed in the middle of such stacks' channels, HSE06 gave a value for 43, and was 0.13 eV off on average (7% of the gap). That missed our marks, but beat predicting no change between like cases. Against 24 measured levels of transition metals placed likewise, HSE06 was 0.18 eV off on average (13% of the gap). That passed our check. Against 9 measured levels in insulators, which are less surely assigned, HSE06 gave a value for 7, and was 0.54 eV off on average (8% of the insulator's calculated gap), mostly too low. That missed our marks, but beat predicting no change between like cases. Against 36 measured valence offsets at insulators, HSE06 was 0.73 eV off on average (36% of their size), mostly too low. That missed our marks, but beat predicting no change between like cases. HSE06's isotropic hyperfine couplings were a median of 22% from 9 measured ones. That missed our marks, but beat predicting no change between like cases. This stack's HSE06 barrier for electrons from amorphous HfO₂ into amorphous Al₂O₃, as a mean over its interfaces, is 0.35 eV (126%) under the difference of their measured barriers on Si, and has the opposite sign, so which side's band edge is the higher is probably wrong here. A 4×4 k-mesh moved r²SCAN's formation energies of seven defects by up to 0.03 eV (about 1%) in a stack on Si that is 12 Å wide, and a Si vacancy's by 0.18 eV (about 5%) in one of 11 Å. The search for forms had one round unless the method says two, and it can miss a lower one, above all in a glass. After one round, a harder search put some charge over 0.1 eV lower in r²SCAN in 18 of 70 random defects, by 0.55 eV on average (19% of those formation energies) and up to 1.3. After two, a third round did so in 8 of 50 others, by 0.47 eV on average (23% of those formation energies) and up to 1.0. A state with fewer than two unpaired electrons had our DFT code's light search for lower electronic states, and its standard one lowered none of 180 such states. In 139 defects, VASP's r²SCAN levels on the same structures differed by 0.02 eV on average (0.8% of the first layer's HSE06 gap). In 73 cases drawn at random, a wider search from another seed found a passivated form over 0.1 eV lower in r²SCAN for 21, by up to 3.44 eV (74% of its binding energy). In 69 cases, VASP's r²SCAN binding energy on the same structures differed by 0.03 eV on average (0.5%).", "notes": ["The lone interstitial: In HSE06's charge −1 it brings the new bonds Hf3–O86, Hf6–O79, Hf6–F251, Hf7–O111, Hf8–F251, Hf9–O249, Hf26–O90, Hf28–F251, Hf37–O90, Hf40–F251 and O109–Al170. Charge +3, +2 and +1 is lower in part of the gap, with holes in a new bond between two of the stack's anions beside the F. At the valence edge only the ion is used, since such a glass can trap holes in that way by itself. In HSE06's charge −1 the stack has rebonded well beyond the defect, and an atom over 5 Å away has moved by over 1 Å. Its energy and levels include that rearrangement.", "Where a charge has rebonded, that goes into its binding and reaction energies too.", "In HSE06 the conduction band of amorphous Al₂O₃ reaches into the gap of amorphous HfO₂, to 5.29 eV, so a level or a Fermi level over that lies in that band.", "Bare: In HSE06's charge +2 every held start rebonded, so that the defect left the site at which it was made, or spread into the glass. A level to a charge that stayed includes that rearrangement, which needn't be undone when the carrier returns.", "Bare: In r²SCAN charge +1 lies 1.33 eV lower, by its relaxation alone, once the defect has moved to a site nearby, which isn't counted here.", "Bare: No vacancy was annealed. An ionic glass can close up around an ionised one, so charge +2 may reach lower forms, which would raise its levels. In two bulk cells of amorphous IGZO, anneals gained 0.5 to 0.9 eV, though much of that may have been the glass's own ageing.", "Bare: A level within about 1 eV of an edge of amorphous Al₂O₃ may be that of a carrier which the glass traps by itself, beside the defect.", "Bare: At a level outside the gap of amorphous HfO₂, one of the two charges would in time give its carrier to those bands. It stays at the defect here, since this thin cell's gap is wider or its own atoms hold it.", "With the passivant: In HSE06 these atoms have left their sites in the clean stack, by up to 1.9 Å: in charge +1, Hf2. The energies and levels of such a charge include that rearrangement.", "With the passivant: Other charges were tried only in r²SCAN, which gave none that HSE06 took up. This cell can't show a shallow level."], "conventions": "Edges, levels and orbitals count from each functional's own valence edge of amorphous HfO₂, where that layer comes nearest to the bare defect, though a lone interstitial inside that layer counts from the edge at its own place. A built-in field makes that edge vary with depth, which moves any energy that changes the charge. A binding energy is what it takes to remove the passivant, and a reaction energy is negative where passivation gives energy off. An energy at an edge or at mid-gap has the Fermi level there in amorphous HfO₂, and each defect in its lowest held charge. Atoms keep their numbers in the clean stack, added ones follow those, and z runs across the layers. Each near atom is at its periodic image nearest the defect, so a bond may cross the cell's edge. An IAO charge is an atom's charge in our DFT code's intrinsic atomic orbitals.", "band_edges_eV": {"HSE06": {"amorphous HfO₂": {"valence": 0.0, "conduction": 5.55}, "amorphous Al₂O₃": {"valence": -0.15, "conduction": 5.29}}, "HISS": {"amorphous HfO₂": {"valence": 0.0, "conduction": 6.36}, "amorphous Al₂O₃": {"valence": -0.23, "conduction": 6.28}}, "TASK": {"amorphous HfO₂": {"valence": 0.0, "conduction": 5.32}, "amorphous Al₂O₃": {"valence": -0.1, "conduction": 6.02}}, "r²SCAN": {"amorphous HfO₂": {"valence": 0.0, "conduction": 4.44}, "amorphous Al₂O₃": {"valence": -0.1, "conduction": 4.28}}}, "binding_energy_eV": {"against a free F atom": {"with both in charge +1": {"HSE06": 7.1, "HISS": 7.38, "r²SCAN": 7.43}, "at the valence edge": {"HSE06": 1.24, "HISS": 0.84, "r²SCAN": 2.39}, "at mid-gap": {"HSE06": 4.02, "HISS": 4.02, "r²SCAN": 4.61}, "at the conduction edge": {"HSE06": 4.78, "HISS": 4.7, "r²SCAN": 5.77}}, "against interstitial F, as found at one place 5.2 Å into the amorphous HfO₂": {"at the valence edge, with that as the fluoride ion": {"HSE06": -0.07, "r²SCAN": -0.09}, "at mid-gap, with that as the fluoride ion": {"HSE06": -0.07, "r²SCAN": -0.09}}}, "reaction_energy_at_mid-gap_eV": {"exchanging atoms with F₂ molecules": {"HSE06": -3.24, "HISS": -3.37, "r²SCAN": -3.76}, "from HF, giving off 1/2 H₂": {"HSE06": -0.34, "HISS": -0.33, "r²SCAN": -0.94}}, "effect on the gap of amorphous HfO₂": {"bare, it has a deep level in the gap, with a charge that has rebonded; with the passivant, it has the charge +1 across the gap, as a fixed charge or an ionised donor": ["HSE06", "HISS", "r²SCAN"]}, "lowest_held_charges_as_the_Fermi_level_rises_through_that_gap": {"bare": {"HSE06": ["+2", "−1", "−2"], "HISS": ["+2", "−1", "−2"], "TASK": ["+2", "−1", "−2"], "r²SCAN": ["+2", "−1"]}, "passivated": {"HSE06": ["+1"], "HISS": ["+1"], "r²SCAN": ["+1"]}}, "charge_transition_levels_eV": {"bare": {"+2/+1, which are never the lowest together in HSE06": {"HSE06": 5.86, "HISS": 6.54, "TASK": 5.95, "r²SCAN": 5.03}, "+2/−1": {"HSE06": 4.89, "HISS": 5.55, "TASK": 4.59, "r²SCAN": 4.09}, "+1/0, which are never the lowest together in HSE06": {"HSE06": 3.93, "HISS": 4.62, "TASK": 3.34, "r²SCAN": 3.17}, "0/−1, which are never the lowest together in HSE06": {"HSE06": 4.88, "HISS": 5.5, "TASK": 4.48, "r²SCAN": 4.06}, "−1/−2": {"HSE06": 5.53, "HISS": 6.28, "TASK": 5.17}}, "passivated": "No deep level was found."}, "agreement_of_the_functionals": {"spread_of_the_binding_energy_at_mid-gap": "0.59 eV, or 15% of HSE06's binding energy", "all_give_the_reaction_with_the_elements_one_sign": true, "all_give_one_effect_on_the_gap": true}, "bare_at_mid-gap_in_HSE06": [{"charge": "+2", "net_spin_moment_mu_B": 0, "atoms": [{"atom": "Al123", "bonds_angstrom": {"O188": 1.827, "O100": 1.827, "O50": 1.86, "O116": 1.953, "O201": 2.017}, "iao_charge": 1.27, "iao_charge_in_the_clean_stack": 1.27}, {"atom": "Hf2", "bonds_angstrom": {"O226": 2.001, "O48": 2.004, "O247": 2.014, "O210": 2.057, "O50": 2.117}, "iao_charge": 1.61, "iao_charge_in_the_clean_stack": 1.58}, {"atom": "Hf15", "bonds_angstrom": {"O103": 1.976, "O44": 1.99, "O179": 1.998, "O50": 2.077, "O226": 2.169}, "iao_charge": 1.59, "iao_charge_in_the_clean_stack": 1.58}, {"atom": "Hf17", "bonds_angstrom": {"O197": 2.008, "O201": 2.046, "O85": 2.065, "O210": 2.12, "O81": 2.227, "O93": 2.352}, "iao_charge": 1.67, "iao_charge_in_the_clean_stack": 1.66}, {"atom": "O50", "bonds_angstrom": {"Al123": 1.86, "Hf15": 2.077, "Hf2": 2.117}, "bond_angles_degrees": [98.6, 116.3, 143.1], "iao_charge": -0.81, "iao_charge_in_the_clean_stack": -0.83}, {"atom": "Hf40", "bonds_angstrom": {"O90": 2.054, "O104": 2.054, "O89": 2.077, "O47": 2.102, "O179": 2.201, "O111": 2.243, "O226": 2.729}, "iao_charge": 1.58, "iao_charge_in_the_clean_stack": 1.58}], "distances_across_the_defect_angstrom": {"Hf2–Hf15": 3.18, "Al123–Hf2": 3.38, "Al123–Hf15": 3.74}, "new_bonds_angstrom": {"Hf8–O90": 2.28, "Hf40–O111": 2.24, "O50–Al123": 1.86}, "broken_bonds_angstrom": {"Hf17–O50": 3.42, "Hf40–O50": 4.82}, "largest_move_of_a_host_atom_angstrom": {"within 5 Å": 2.45, "beyond": 0.54}, "included_correction_for_periodic_images_eV": 0.09}], "passivated_in_HSE06": [{"charge": "+1", "net_spin_moment_mu_B": 0, "atoms": [{"atom": "F251", "bonds_angstrom": {"Al123": 1.823, "Hf15": 2.1}, "bond_angles_degrees": [148.1], "iao_charge": -0.48}, {"atom": "Hf2", "bonds_angstrom": {"O247": 1.969, "O226": 2.031, "O48": 2.05, "O118": 2.06, "O82": 2.255, "O238": 2.72}, "iao_charge": 1.63, "iao_charge_in_the_clean_stack": 1.58}, {"atom": "O50", "bonds_angstrom": {"Hf15": 2.05, "Hf40": 2.192, "Hf17": 2.24}, "bond_angles_degrees": [95.4, 127.6, 136.1], "iao_charge": -0.81, "iao_charge_in_the_clean_stack": -0.83}, {"atom": "O210", "bonds_angstrom": {"Hf17": 1.945, "Hf12": 1.982}, "bond_angles_degrees": [124.7], "iao_charge": -0.72, "iao_charge_in_the_clean_stack": -0.76}, {"atom": "Hf8", "bonds_angstrom": {"O77": 1.998, "O213": 2.016, "O103": 2.038, "O41": 2.11, "O90": 2.206, "O226": 2.213, "O179": 2.642}, "iao_charge": 1.53, "iao_charge_in_the_clean_stack": 1.58}, {"atom": "O82", "bonds_angstrom": {"Al131": 1.735, "Hf22": 2.108, "Hf2": 2.255}, "bond_angles_degrees": [96.2, 109.3, 153.0], "iao_charge": -0.86, "iao_charge_in_the_clean_stack": -0.86}, {"atom": "Hf13", "bonds_angstrom": {"O83": 1.962, "O88": 1.979, "O74": 2.009, "O216": 2.159, "O66": 2.285, "O118": 2.363}, "iao_charge": 1.59, "iao_charge_in_the_clean_stack": 1.6}, {"atom": "O44", "bonds_angstrom": {"Al156": 1.745, "Hf15": 1.984, "Hf27": 2.26}, "bond_angles_degrees": [102.6, 110.3, 126.3], "iao_charge": -0.82, "iao_charge_in_the_clean_stack": -0.81}], "new_bonds_angstrom": {"Hf2–O82": 2.26, "Hf2–O118": 2.06, "Hf2–O238": 2.72, "Hf6–O79": 2.61, "Hf8–O90": 2.21, "Hf8–O179": 2.64, "Hf15–F251": 2.1, "Hf22–O53": 2.34, "Hf22–O103": 2.29, "Al123–F251": 1.82, "Al131–O244": 1.95}, "broken_bonds_angstrom": {"Hf2–O50": 4.16, "Hf2–O210": 4.04, "Hf8–O82": 3.23, "Hf13–O44": 3.3, "Hf17–O81": 2.88, "Hf27–O192": 2.96, "Hf39–O83": 3.27}, "largest_move_of_a_host_atom_angstrom": {"within 5 Å": 1.91, "beyond": 0.77}, "included_correction_for_periodic_images_eV": 0.01, "near_atoms_angstrom": {"F251": [0.0, 0.0, 0.0], "Al123": [-0.42, 0.91, 1.52], "Hf15": [-0.52, -0.52, -1.97], "O201": [-2.0, 1.54, 0.53], "O116": [1.18, 0.15, 2.29], "O50": [-1.13, 1.4, -2.37], "O245": [-2.67, -1.08, 0.9], "O247": [3.08, 0.5, 0.01], "O100": [0.33, 2.5, 1.84], "O44": [-1.72, -2.05, -1.62], "O188": [-1.27, 0.1, 2.88], "O226": [1.21, 0.17, -2.93], "O208": [-1.05, -2.9, 1.22], "O82": [2.61, -1.54, -1.39], "Al159": [-1.71, -1.67, 2.49], "Al156": [-2.3, -2.58, -0.06], "Al158": [-3.46, 0.43, 0.49], "Hf17": [-1.63, 3.01, -0.9], "O103": [0.51, -2.32, -2.64], "Hf2": [2.93, 0.62, -1.95], "Al131": [3.31, -1.43, 0.19], "O210": [0.24, 3.49, -1.04], "O66": [-3.87, 0.22, -1.25], "O179": [-1.16, -0.67, -3.9], "O48": [2.63, 2.64, -2.12], "Hf22": [2.25, -3.57, -1.85], "Hf27": [-0.86, -3.95, -2.49], "Hf40": [-0.71, 1.3, -4.52], "Hf8": [1.3, -1.53, -4.34], "O74": [-3.97, -3.03, -0.58], "Hf12": [1.12, 4.14, -2.69], "O88": [5.06, -1.33, 0.01], "O238": [4.99, 2.01, -0.85], "O118": [4.72, -0.03, -2.75], "O41": [2.69, -3.01, -3.75], "Hf13": [-5.01, -1.72, -1.69], "O90": [0.62, 0.02, -5.75], "O213": [3.01, -0.66, -4.97], "O216": [-4.17, -1.87, -3.68], "O77": [0.91, -3.08, -5.53], "O83": [5.01, -3.24, -2.44]}}], "higher_forms_with_the_passivant": {"charge +1": {"HSE06": [{"eV_higher": 0.14, "net_spin_moment_mu_B": 0, "new_bonds_angstrom": {"Hf2–F251": 2.35, "Hf15–F251": 2.5, "Hf40–O111": 2.17, "Al123–F251": 1.83}, "broken_bonds_angstrom": {"Hf40–O50": 3.51, "Hf40–O226": 3.33}}], "r²SCAN": [{"eV_higher": 0.18, "net_spin_moment_mu_B": 0, "new_bonds_angstrom": {"Hf2–F251": 2.36, "Hf15–F251": 2.47, "Hf40–O111": 2.19, "Al123–F251": 1.83}, "broken_bonds_angstrom": {"Hf40–O50": 3.45, "Hf40–O226": 3.26}}, {"eV_higher": 0.3, "net_spin_moment_mu_B": 0, "new_bonds_angstrom": {"Hf2–F251": 2.34, "Hf15–F251": 2.34, "Al123–F251": 1.87}}, {"eV_higher": 0.89, "net_spin_moment_mu_B": 0, "new_bonds_angstrom": {"Hf2–O82": 2.19, "Hf2–O118": 2.15, "Hf2–O213": 2.82, "Hf8–O90": 2.2, "Hf15–O66": 2.16, "Hf15–O201": 2.56, "Hf15–O245": 2.68, "Hf15–F251": 2.12, "Hf22–O53": 2.45, "Hf22–O103": 2.13, "Al123–F251": 1.82, "Al131–O244": 1.98}, "broken_bonds_angstrom": {"Hf2–O50": 4.03, "Hf2–O210": 4.08, "Hf8–O82": 2.93, "Hf13–O44": 3.46, "Hf15–O103": 3.39, "Hf15–O226": 2.92, "Hf27–O192": 2.87, "Hf39–O83": 3.09}}]}}, "charges_tried_and_not_held_with_the_passivant": {"r²SCAN": {"+3": "a hole lay in the stack's own filled states, wholly or in part", "+2": "a hole lay in the stack's own filled states, wholly or in part", "0": "an electron lay in the stack's own empty states, wholly or in part"}}, "run_times": ["r²SCAN relaxation in our DFT code, 11 runs (249 to 250 atoms): 68 to 1,061 s each on 16 vCPUs (AMD EPYC, Intel Xeon).", "search of the defect's forms with the learned potential PET-MAD, 6 runs (249 to 251 atoms): 287 to 444 s each on 16 vCPUs (AMD EPYC, Intel Xeon).", "r²SCAN single point with a search for lower states in our DFT code, 5 runs (249 to 250 atoms): 233 to 792 s each on 16 vCPUs (AMD EPYC, Intel Xeon, Intel Xeon 6975P-C).", "r²SCAN rough single points on the proposed forms in our DFT code, 9 runs (249 to 251 atoms): 46 to 200 s each on 16 vCPUs (AMD EPYC, Intel Xeon, Intel Xeon 6975P-C).", "relaxations with a learned potential, and not DFT, 18 runs (249 to 251 atoms): 6 to 21 s each on one shared H100.", "HSE06 relaxation in our DFT code, 4 runs (249 to 250 atoms): 485 to 2,405 s each on 16 vCPUs (AMD EPYC).", "HSE06 single point with a search for lower states in our DFT code (250 atoms): 50 s on one H200.", "HSE06 relaxation in our DFT code, 2 runs (249 atoms): 589 to 700 s each on 32 vCPUs (AMD EPYC).", "HSE06 single point with a search for lower states in our DFT code, 5 runs (249 atoms): 928 to 2,681 s each on 32 vCPUs (AMD EPYC, AMD EPYC 9755, Intel Xeon).", "HISS single point with a search for lower states in our DFT code, 5 runs (249 atoms): 851 to 2,491 s each on 32 vCPUs (AMD EPYC, Intel Xeon).", "HISS single point with a search for lower states in our DFT code (250 atoms): 88 s on one H200.", "TASK single point with a search for lower states in our DFT code, 6 runs (249 to 250 atoms): 205 to 1,926 s each on 16 vCPUs (AMD EPYC, Intel Xeon).", "r²SCAN relaxation in our DFT code, 46 runs (250 to 251 atoms): 12 to 58 s each on one H100.", "r²SCAN single point with a search for lower states in our DFT code, 5 runs (250 to 251 atoms): 15 to 23 s each on one H100.", "HSE06 relaxation in our DFT code, 9 runs (250 to 251 atoms): 19 to 58 s each on one H100.", "HSE06 single point with a search for lower states in our DFT code, 6 runs (250 to 251 atoms): 48 to 55 s each on one H100.", "HISS single point with a search for lower states in our DFT code (250 atoms): 65 s on one H100."]}